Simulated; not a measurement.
{"formula": "BaO3", "space_group": "Aea2", "property": "elastic stiffness", "method": {"name": "r²SCAN, from the stresses under strains of about 1% with the atoms relaxed, at 0 K", "program": "dft", "known_error": "In our tests of r²SCAN on semiconductors and insulators without moments, the bulk modulus was typically 6% from the measured one (167 crystals), and the shear modulus 4%, mostly too high (57)."}, "notes": ["The constants are the independent ones, in Voigt's notation, with x along a and y in the plane of a and b.", "The first three moduli are a polycrystal's, as Hill's means of Reuss's and Voigt's bounds, and they give the sound speeds and the Debye temperature. The hydrostatic bulk modulus is a single crystal's, in the limit of zero pressure. The minimum conductivity is Cahill's estimate of what vibrations alone would carry in the same solid fully disordered, at high temperature, and isn't the crystal's.", "An elastically stable crystal can still have unstable vibrations.", "The remaining notes are on the crystal's structure and ground state.", "The gap in r²SCAN is typically 20 to 30% too narrow, by our tests."], "structure": {"cell": {"a": 5.863, "b": 7.225, "c": 6.33}, "sites": [["Ba", "4a", 0, 0, 0], ["O", "4a", 0, 0, 0.4721], ["O", "8b", 0.093, 0.1436, 0.6061]], "relaxed_in": "r²SCAN", "starting_structure": "a calculated one from the Open Quantum Materials Database"}, "values": {"bulk_modulus_GPa": 53.6, "shear_modulus_GPa": 18.1, "young_modulus_GPa": 48.7, "poisson_ratio": 0.35, "elastically_stable": true, "elastic_constants_GPa": {"C11": 69.3, "C12": 60.6, "C13": 26.3, "C22": 112, "C23": 44.8, "C33": 77.0, "C44": 11.4, "C55": 19.6, "C66": 23.0}, "density_g_per_cm3": 4.59, "hydrostatic_bulk_modulus_GPa": 49.3, "bulk_modulus_bounds_GPa": [49.3, 58.0], "shear_modulus_bounds_GPa": [16.9, 19.2], "universal_anisotropy_index": 0.87, "bulk_over_shear_modulus": 2.97, "young_moduli_along_x_y_z_GPa": [36.4, 51.8, 59.0], "linear_compressibilities_along_x_y_z_per_TPa": [12.0, -1.47, 9.74], "longitudinal_sound_speed_km_per_s": 4.11, "transverse_sound_speed_km_per_s": 1.98, "mean_sound_speed_km_per_s": 2.23, "debye_temperature_K": 259, "minimum_lattice_thermal_conductivity_W_per_m_K": 0.69}, "ground_state": {"method": "r²SCAN", "program": "dft", "energy_above_hull_meV_per_atom": 103, "magnetic_order": "none"}, "run_times": {"this_property": ["r²SCAN relaxation in a fixed cell for the elastic constants, 6 runs (8 atoms, 144 k-points): from 13 s (4 steps) to 50 s (5 steps) on 4 vCPUs, summing to 2.6 min.", "r²SCAN relaxation in a fixed cell for the elastic constants (8 atoms, 144 k-points, 4 steps): 8 s on 16 vCPUs (AMD EPYC).", "Together these used 13 vCPU-minutes."]}}